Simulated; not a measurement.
{"material": "amorphous SiO₂/largely crystalline HfO₂ with an oxide layer of 75% V and 25% W", "family": "dipole layers between amorphous silica and largely crystalline hafnia", "design": {"dopant": "W", "codopant": "V", "share": 75}, "added_cations_1e14_per_cm2": {"V": 5.44, "W": 1.81}, "method": "Learned potentials made this structure. NEP89 quenched the two films, and PET-MAD relaxed them, and then, with every mass set to 25 u, melted the middle of the stack at 5000 K, held it at 3200 K for 4.5 ps, cooled it to 1400 K in 9 ps and then to 100 K, and relaxed it. r²SCAN at 500 eV (PAW, Γ point, dipole correction) then relaxed it for up to 12 steps, towards 0.12 eV/Å. Atoms tagged 0 stayed where the potentials put them, and those tagged 2 moved as one body. The undoped stacks' and crystalline oxides' values were calculated beforehand in the DFT code, with the same PAW files. A threshold shift is the vacuum step of a blank, which is the same stack with a layer of HfO₂, less this stack's.", "check_against_measurements": "This method missed its check: for six elements, differences between mean shifts were 0.32 V off, where 0.25 was allowed and predicting no change gives 0.44. That supports a large change's direction, and not its size. The other quantities are unchecked. No measured shift was compared for V. No measured shift was compared for W.", "limits": "There is no silicon channel, gate metal or fixed charge, and the layer was put at the interface by hand. The potentials have no explicit long-range electrostatics. PET-MAD's energies favour large dipoles more than r²SCAN's do, so it probably exaggerates differences between layers. The slab's free faces can set its gap. The melt's height is fixed by an assumed volume for each oxide, which the added thickness mostly repeats.", "note": "This is one small glass. Its step scatters from glass to glass by 0.6 to 1.2 V, depending on the layer, so only the mean of many is a prediction. A state's shares are as the DFT code divides it among the atoms, and another division would give other shares.", "zero_of_the_shifts": "The blank only adds HfO₂ to HfO₂, which should shift nothing, yet its vacuum step lies 0.26 ± 0.05 V from that of the stack with no layer, for an unknown cause. So the zero of these shifts is unsure by about that much, and those from the blank were mostly more negative than the measured ones. This layer's mean shift is negative from the blank and positive from the stack with no layer, so the calculation doesn't show which way it moves a threshold.", "threshold_shift_of_all_cells_V": {"mean": -0.19, "standard_error": 0.072, "cells": 119, "mean_from_the_stack_with_no_layer": 0.081}, "r2SCAN": {"vacuum_step_hafnia_less_silica_eV": 0.186, "slab_gap_eV": 0.426, "highest_filled_state_shares": {"O": 0.97, "Si": 0.0, "Hf": 0.03, "V": 0.0, "W": 0.0}, "lowest_empty_state_shares": {"O": 0.24, "Si": 0.0, "Hf": 0.03, "V": 0.73, "W": 0.0}, "threshold_shift_V": -1.152, "largest_force_left_eV_per_angstrom": 0.102, "dopants": {"V": {"effective_coordination_number": 3.84, "oxygen_bond_angstrom": 1.727, "share_of_its_oxygens_on_Si": 0.12, "share_of_its_oxygens_on_Hf": 0.75}, "W": {"effective_coordination_number": 4.29, "oxygen_bond_angstrom": 1.812, "share_of_its_oxygens_on_Si": 0.44, "share_of_its_oxygens_on_Hf": 0.44}}, "Si_O_Si_bridges": 42, "oxygens_on_one_Si": 13, "O_O_bonds": 0}, "HSE06_on_that_structure": {"vacuum_step_hafnia_less_silica_eV": 0.235, "slab_gap_eV": 1.451}, "structure_from_the_learned_potentials": {"cell_angstrom": [10.5, 10.5, 30.0], "elements": "O Si Si Si O O O Si O O O O O O O Si O O Si Si O O Si O O Si O O Si O Si O Si O Si O O O Si O O O O O Si Si O O O Si O O O O Si O O Si O O O O O Si O Si O Si Si Si O O O O Hf O O O Hf Hf O Hf O Hf Hf O O Hf O O O O Hf O O O O Hf Hf O O O Hf O O Hf O O O O Hf O Hf Hf O O Hf Hf Hf O O O O O O O O O Hf O O Hf Hf Hf Hf O O O O Hf O O O O O O V O W O O O V V V W O O O O O O O O O O O O V O O O V", "tags": "00010101100101010011101101110001011110000001000010010101011110101100010112121211111222221212111212222222112122211212121121221211112122121122211111111111111111111111111111111", "positions_angstrom": [[7.743, 0.365, 5.534], [9.655, 6.299, 8.153], [7.18, 1.645, 6.41], [8.512, 7.152, 11.023], [1.966, 5.513, 5.736], [2.581, 3.981, 9.605], [10.245, 7.582, 7.368], [2.542, 9.282, 10.278], [1.218, 10.129, 10.809], [6.762, 8.245, 5.34], [7.498, 1.3, 7.988], [9.473, 0.658, 10.303], [8.402, 5.485, 7.503], [5.188, 10.041, 13.314], [0.429, 5.288, 8.075], [7.662, 1.847, 13.316], [3.124, 0.401, 6.761], [3.268, 7.054, 7.499], [10.281, 1.662, 14.316], [1.737, 3.732, 10.967], [6.892, 6.916, 11.018], [9.973, 4.476, 5.783], [5.431, 6.29, 11.027], [4.515, 6.756, 12.275], [5.882, 6.712, 7.327], [2.936, 7.11, 12.52], [8.777, 8.732, 11.396], [7.101, 10.141, 10.097], [1.796, 0.036, 7.631], [5.55, 1.588, 6.21], [4.544, 6.226, 8.085], [2.46, 7.889, 11.113], [3.195, 3.532, 8.177], [9.143, 6.861, 9.559], [0.286, 5.966, 12.539], [9.111, 8.978, 17.407], [10.263, 5.239, 14.021], [1.057, 1.199, 8.525], [6.973, 10.341, 8.536], [4.412, 6.795, 5.201], [4.245, 4.676, 7.703], [9.366, 8.758, 5.349], [4.045, 2.17, 8.286], [5.44, 4.628, 11.139], [7.913, 9.271, 5.929], [8.308, 4.665, 6.105], [7.144, 5.593, 5.302], [2.264, 9.379, 8.676], [0.593, 4.796, 11.324], [2.872, 6.86, 5.921], [5.365, 10.351, 8.178], [4.67, 6.568, 9.644], [7.734, 9.245, 7.578], [3.931, 9.962, 10.786], [6.051, 6.814, 5.716], [1.009, 2.28, 10.911], [7.751, 3.126, 6.079], [8.365, 10.259, 11.099], [9.075, 2.591, 13.674], [4.769, 4.189, 13.97], [2.636, 0.136, 12.939], [1.903, 3.441, 7.165], [9.147, 6.112, 12.037], [0.908, 4.65, 6.642], [2.007, 5.868, 12.873], [4.088, 0.135, 12.285], [0.64, 10.018, 6.66], [0.274, 8.526, 6.168], [4.538, 0.976, 7.328], [0.551, 0.975, 10.102], [1.712, 7.989, 5.531], [7.818, 0.541, 12.404], [2.994, 0.703, 19.457], [2.219, 5.773, 22.978], [3.627, 9.962, 18.015], [10.192, 2.278, 22.772], [3.019, 3.631, 12.029], [2.22, 9.274, 22.981], [1.587, 2.014, 19.067], [3.491, 5.809, 21.072], [0.103, 0.917, 18.627], [0.077, 10.283, 17.007], [7.699, 1.6, 17.665], [3.685, 9.272, 24.378], [6.35, 0.53, 23.276], [7.465, 2.281, 22.979], [4.937, 5.779, 22.794], [6.35, 7.527, 23.277], [4.773, 5.314, 17.707], [4.98, 0.526, 24.751], [3.934, 9.299, 15.994], [7.796, 4.029, 24.795], [5.418, 10.465, 15.255], [5.273, 2.493, 19.144], [1.631, 9.163, 17.754], [7.462, 9.279, 22.982], [1.368, 6.606, 17.025], [3.685, 2.272, 24.378], [8.942, 2.278, 24.359], [10.234, 7.528, 24.726], [7.794, 0.53, 24.794], [10.191, 5.777, 22.771], [3.684, 5.773, 24.376], [4.937, 9.278, 22.795], [3.619, 3.75, 20.958], [5.37, 7.172, 18.513], [2.537, 7.522, 24.795], [2.535, 5.594, 19.275], [2.537, 4.023, 24.794], [4.981, 7.524, 24.752], [1.105, 0.523, 23.259], [2.119, 7.36, 21.006], [2.45, 7.95, 15.866], [1.105, 4.023, 23.257], [3.493, 7.791, 18.099], [2.537, 0.522, 24.799], [2.701, 5.152, 17.344], [8.942, 5.777, 24.359], [6.281, 0.691, 19.052], [1.197, 3.735, 17.9], [10.236, 4.024, 24.727], [7.962, 7.711, 21.02], [10.233, 0.527, 24.727], [4.981, 4.026, 24.753], [5.085, 6.643, 20.319], [4.938, 2.28, 22.796], [5.166, 0.644, 17.216], [5.936, 1.002, 20.994], [1.434, 7.441, 19.122], [10.352, 6.12, 19.308], [2.22, 2.271, 22.981], [1.09, 9.388, 13.229], [1.105, 7.524, 23.257], [8.941, 9.277, 24.359], [5.36, 5.235, 15.737], [7.464, 5.778, 22.98], [6.263, 3.892, 21.15], [7.101, 9.23, 15.668], [7.795, 7.527, 24.793], [6.35, 4.028, 23.277], [10.19, 9.277, 22.772], [0.801, 3.381, 20.425], [5.368, 9.315, 18.927], [7.272, 5.23, 14.485], [2.188, 1.159, 16.924], [3.997, 1.472, 14.808], [5.104, 2.766, 20.823], [8.878, 6.883, 15.741], [4.829, 3.426, 12.382], [6.666, 2.915, 12.675], [3.568, 6.192, 15.633], [7.484, 7.541, 18.406], [10.496, 4.398, 19.212], [7.712, 2.515, 16.295], [8.855, 5.24, 15.003], [8.611, 8.506, 19.65], [10.345, 0.414, 13.33], [6.358, 3.461, 16.38], [0.353, 7.636, 12.761], [9.059, 3.8, 18.948], [7.98, 10.163, 19.696], [0.932, 9.272, 15.276], [6.298, 6.917, 16.425], [8.915, 3.904, 16.135], [4.611, 1.655, 11.914], [1.238, 2.395, 14.543], [2.796, 8.129, 13.788], [7.074, 1.428, 14.838], [7.807, 7.981, 16.543], [3.31, 3.581, 16.161], [10.39, 8.649, 19.833], [9.746, 1.223, 15.795], [2.67, 2.133, 15.567]]}, "structure_after_r2SCAN": {"cell_angstrom": [10.5, 10.5, 30.0], "elements": "O Si Si Si O O O Si O O O O O O O Si O O Si Si O O Si O O Si O O Si O Si O Si O Si O O O Si O O O O O Si Si O O O Si O O O O Si O O Si O O O O O Si O Si O Si Si Si O O O O Hf O O O Hf Hf O Hf O Hf Hf O O Hf O O O O Hf O O O O Hf Hf O O O Hf O O Hf O O O O Hf O Hf Hf O O Hf Hf Hf O O O O O O O O O Hf O O Hf Hf Hf Hf O O O O Hf O O O O O O V O W O O O V V V W O O O O O O O O O O O O V O O O V", "tags": "00010101100101010011101101110001011110000001000010010101011110101100010112121211111222221212111212222222112122211212121121221211112122121122211111111111111111111111111111111", "positions_angstrom": [[7.743, 0.365, 5.534], [9.655, 6.299, 8.153], [7.18, 1.645, 6.41], [8.598, 7.166, 11.037], [1.966, 5.513, 5.736], [2.623, 3.994, 9.608], [10.245, 7.582, 7.368], [2.627, 9.319, 10.264], [1.322, 10.171, 10.829], [6.762, 8.245, 5.34], [7.498, 1.3, 7.988], [9.55, 0.656, 10.282], [8.402, 5.485, 7.503], [5.374, 10.067, 13.239], [0.429, 5.288, 8.075], [7.848, 1.912, 13.282], [3.124, 0.401, 6.761], [3.268, 7.054, 7.499], [10.49, 1.722, 14.274], [1.838, 3.738, 10.999], [6.986, 6.904, 11.009], [9.973, 4.476, 5.783], [5.525, 6.287, 10.992], [4.643, 6.777, 12.247], [5.882, 6.712, 7.327], [3.073, 7.146, 12.487], [8.843, 8.751, 11.389], [7.154, 10.16, 10.096], [1.796, 0.036, 7.631], [5.55, 1.588, 6.21], [4.544, 6.226, 8.085], [2.576, 7.927, 11.093], [3.195, 3.532, 8.177], [9.2, 6.859, 9.569], [0.43, 6.013, 12.516], [9.413, 9.03, 17.335], [10.473, 5.244, 13.984], [1.057, 1.199, 8.525], [6.973, 10.341, 8.536], [4.412, 6.795, 5.201], [4.245, 4.676, 7.703], [9.366, 8.758, 5.349], [4.045, 2.17, 8.286], [5.55, 4.625, 11.076], [7.913, 9.271, 5.929], [8.308, 4.665, 6.105], [7.144, 5.593, 5.302], [2.264, 9.379, 8.676], [0.7, 4.819, 11.324], [2.872, 6.86, 5.921], [5.365, 10.351, 8.178], [4.724, 6.579, 9.635], [7.734, 9.245, 7.578], [4.026, 9.998, 10.737], [6.051, 6.814, 5.716], [1.087, 2.296, 10.928], [7.751, 3.126, 6.079], [8.436, 10.276, 11.08], [9.266, 2.649, 13.648], [4.962, 4.254, 13.923], [2.814, 0.177, 12.924], [1.903, 3.441, 7.165], [9.273, 6.159, 12.056], [0.908, 4.65, 6.642], [2.15, 5.902, 12.822], [4.254, 0.168, 12.236], [0.64, 10.018, 6.66], [0.274, 8.526, 6.168], [4.538, 0.976, 7.328], [0.62, 0.996, 10.118], [1.712, 7.989, 5.531], [7.97, 0.591, 12.388], [3.318, 0.796, 19.358], [2.568, 5.752, 22.898], [3.942, 10.026, 17.948], [10.541, 2.256, 22.692], [3.147, 3.629, 12.027], [2.569, 9.252, 22.901], [1.896, 2.124, 19.048], [3.826, 5.798, 21.027], [0.43, 1.012, 18.599], [0.374, 10.374, 16.983], [8.018, 1.683, 17.619], [4.035, 9.251, 24.299], [6.699, 0.508, 23.197], [7.814, 2.259, 22.899], [5.287, 5.757, 22.714], [6.699, 7.506, 23.197], [5.043, 5.363, 17.639], [5.33, 0.505, 24.671], [4.187, 9.373, 15.916], [8.145, 4.008, 24.715], [5.671, 10.511, 15.183], [5.652, 2.5, 19.058], [1.949, 9.248, 17.677], [7.812, 9.258, 22.902], [1.647, 6.687, 16.994], [4.035, 2.25, 24.299], [9.292, 2.256, 24.279], [10.584, 7.506, 24.646], [8.143, 0.509, 24.714], [10.54, 5.755, 22.692], [4.034, 5.751, 24.296], [5.286, 9.256, 22.716], [3.951, 3.746, 20.844], [5.673, 7.227, 18.465], [2.887, 7.5, 24.715], [2.817, 5.629, 19.228], [2.887, 4.001, 24.714], [5.33, 7.502, 24.672], [1.455, 0.501, 23.18], [2.48, 7.388, 20.951], [2.701, 8.025, 15.836], [1.455, 4.001, 23.177], [3.788, 7.842, 18.042], [2.886, 0.501, 24.72], [2.965, 5.227, 17.298], [9.292, 5.755, 24.279], [6.623, 0.7, 18.99], [1.464, 3.818, 17.874], [10.585, 4.003, 24.648], [8.375, 7.7, 20.937], [10.582, 0.506, 24.647], [5.33, 4.005, 24.673], [5.402, 6.657, 20.246], [5.288, 2.258, 22.716], [5.482, 0.672, 17.13], [6.258, 0.996, 20.902], [1.771, 7.519, 19.099], [10.622, 6.263, 19.249], [2.569, 2.25, 22.901], [1.262, 9.436, 13.213], [1.454, 7.502, 23.177], [9.29, 9.256, 24.279], [5.611, 5.304, 15.696], [7.814, 5.756, 22.9], [6.608, 3.875, 21.065], [7.365, 9.283, 15.621], [8.145, 7.506, 24.714], [6.699, 4.007, 23.198], [10.54, 9.256, 22.692], [1.122, 3.49, 20.4], [5.674, 9.347, 18.843], [7.516, 5.275, 14.438], [2.45, 1.253, 16.827], [4.256, 1.551, 14.734], [5.447, 2.757, 20.744], [9.145, 6.957, 15.648], [4.978, 3.447, 12.357], [6.825, 2.959, 12.647], [3.846, 6.285, 15.58], [7.797, 7.588, 18.332], [10.8, 4.524, 19.21], [7.989, 2.574, 16.243], [9.083, 5.297, 14.975], [8.993, 8.517, 19.57], [10.521, 0.464, 13.3], [6.621, 3.498, 16.325], [0.498, 7.679, 12.752], [9.37, 3.913, 18.946], [8.309, 10.152, 19.631], [1.165, 9.358, 15.249], [6.588, 6.97, 16.372], [9.169, 3.994, 16.132], [4.783, 1.68, 11.842], [1.459, 2.443, 14.457], [2.958, 8.163, 13.749], [7.299, 1.48, 14.802], [8.09, 8.043, 16.494], [3.532, 3.662, 16.082], [10.766, 8.779, 19.745], [9.988, 1.302, 15.768], [2.91, 2.214, 15.476]]}, "run_times": ["melt and quench of 2 cells with the learned potential PET-MAD, 64 runs (173 atoms): 3,516 to 6,441 s each on 4 vCPUs (AMD EPYC).", "r²SCAN relaxation, 128 runs (173 atoms): 107 to 1,546 s each on 16 vCPUs (AMD EPYC, Intel Xeon).", "HSE06 single point, 4 runs (173 atoms): 647 to 3,188 s each on 16 vCPUs (AMD EPYC, Intel Xeon)."]}